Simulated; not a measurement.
{"property": "formation energy and charge levels of a defect in a 2D semiconductor or insulator", "host": "monolayer MoSe₂ (2H)", "formula": "MoSe2", "defect": "Co on a site of Se", "symbol": "Co_Se", "series": ["Atoms on a site of Se, in monolayer MoSe₂, with what is put in changing", "Monolayers with Co on the site of an anion, with the host changing"], "method": "Plane-wave PAW DFT in our DFT code, on a free-standing monolayer that repeats only in its plane, with no symmetry and no vibrations. r²SCAN+rVV10 made 68 rough relaxations in a cell of 48 sites at one k-point, from different sites, remade bonds, random moves and net spins, and from the lowest neutral shapes among 120 relaxations in the learned potential PET-MAD and in another. r²SCAN+rVV10 relaxed the lowest few at each charge in the main cell of 108 sites at Γ, and HSE06, which has no dispersion here, relaxed the lowest few of those, and each charge's shape at the next. r²SCAN+rVV10 also tried HSE06's lowest. rev-vdW-DF2 relaxed only r²SCAN+rVV10's lowest, or failing that HSE06's. Each of these three functionals has its own lattice, which is held. Forces were brought under 0.025 eV/Å. The charges from −2 to +2 were tried. The screened hybrid is a single point on HSE06's structure. It is r²SCAN with a share of exact exchange that follows the sheet's calculated screening, from 6% at short range to 100% at long range. Spin–orbit coupling is only in the values that name it, which are single points with any moment along the normal. Each listed charge's lowest state in the main cell was tested by our DFT code's search for lower electronic states. A charged cell is corrected to a lone defect by our own form of the dielectric-slab correction (after Komsa and others, Phys. Rev. X 4, 031044), with r²SCAN+rVV10's static polarisabilities and the far atoms' potentials.", "lab_check_and_known_error": "This kind missed its lab check for levels, sites and ionisation energies, and passed it for the type of doping. The levels were measured by tunnelling in Mo and W dichalcogenides on substrates, while these sheets are free, and are themselves uncertain by 0.1 to 0.35 eV. With spin–orbit shifts added, HSE06's one-electron levels missed 21 measured depths by 0.30 eV on average (14% of the gap, against a mark of 10%), mostly by being shallower, and ordered 87% of clearly different pairs rightly. Its charge transition levels missed 12 by 0.29 eV (15%), the screened hybrid's by 0.27 (14%), and both ordered only 55% rightly. HSE06 had the measured type of doping in 24 of 26 cases, and the site, shape or spin in 10 of 14, some of them measured on thicker crystals, and two hosts' ionisation energies missed by 3% on average. Before doubtful measurements were set aside those were 25 of 29, 10 of 15 and, for three hosts, 6%. No formation energy was checked against a measurement. In r²SCAN+rVV10, and mostly in Mo and W dichalcogenides, a cell about twice as large moved formation energies and levels by 0.02 eV on average (under 1% of the mean energy or gap), though a shallow carrier's can move by 0.2. In that functional VASP repeated 49 formation energies to 0.02 eV on average (0.7% of their mean size), and 99 levels to under 0.01 eV (0.3% of the gap). In 59 cases from across this kind, a search with three times the starts found an HSE06 state that was over 0.1 eV lower (4% of a typical gap) at 10 of 195 charges, by up to 0.85 eV, though at none in a Mo or W dichalcogenide.", "definitions": "A defect counts as named while its guests stay near their sites and no other atom leaves its own by most of a bond. Other defects of the same atoms, such as swaps, weren't searched in full. Charge transition levels are thermodynamic, between the lowest shapes and spins found at each charge, and include the weakly screened energy of charging a sheet in vacuum. Of the band gaps, only the screened hybrid's and G₀W₀'s have that energy too, so a level just beyond another method's edge (a negative depth) can be inside a free sheet's gap. The screened hybrid's depths can be a few tenths of an eV too large, as its gap is mostly wider than G₀W₀'s and lacks spin–orbit coupling. A substrate or a dielectric would narrow the gap, and make donors and acceptors shallower. A carrier spreads over the cell if its mean weight on the outer half of the atoms is over 60% of that on all. A charge that is only such a carrier isn't counted, and a method that doesn't hold a charge has no value for its levels. A defect that is positive at mid-gap acts as a donor, and one that is negative as an acceptor, while a neutral one may still be a deep trap. There two charges are given where a level lies within 0.1 eV, and a neutral defect's spread carrier counts as given up. The screening length is 2π times the in-plane polarisability. One-electron levels are Kohn–Sham eigenvalues above that method's valence band, aligned by the far atoms with no charge correction. They're among the ten bands on either side of the last filled one, less those that spread over the cell. Without spin or spin–orbit coupling each holds two electrons. HSE06's solid reservoirs have r²SCAN+rVV10's cells, which are scaled to its own minimum unless they hold layers, chains or molecules. In a limit that is rich in one of the host's elements, the monolayer sets the other's, and no further compound is considered. A method in which the monolayer is unstable against its elements has no such limits. Heights count from the bent sheet, and nearest atoms are in Å from the defect's middle, with z along the normal. Moments are Hirshfeld's. A small v is a vacancy.", "notes": ["The functionals differ over magnetic metals, and HSE06 suits them least, so formation energies from metallic Co are less sure, though the levels don't rest on that. In HSE06, r²SCAN+rVV10 and rev-vdW-DF2 that metal has 2.0, 1.7 and 1.6 μB, and a cohesion of 3.2, 4.9 and 5.2 eV an atom.", "Co_Se(0) has opposed moments in HSE06, which favours them, so it may be a broken-symmetry stand-in for the true spin state. Its largest moment is 2.1 μB there, and 1.8 in r²SCAN+rVV10.", "Co_Se(-1) has another spin within 0.05 eV in HSE06, so its spin is undecided.", "Co_Se(-1) has opposed moments in HSE06, which favours them, so it may be a broken-symmetry stand-in for the true spin state. Its largest moment is 2.2 μB there, and 1.9 in r²SCAN+rVV10.", "Co_Se(-1) ended with another shape in rev-vdW-DF2 than it started with.", "At the charge +2, HSE06 didn't hold a further hole at the defect.", "In HSE06 the level to the charge -2 lies well inside the conduction band, and isn't listed."], "host_values": {"lattice_constants_Å": {"HSE06": [3.281], "r²SCAN+rVV10": [3.304], "rev-vdW-DF2": [3.304]}, "bonds_in_HSE06_Å": {"Mo–Se": [2.51]}, "band_gap_eV": {"HSE06": 1.98, "screened hybrid": 2.44, "r²SCAN+rVV10": 1.57, "rev-vdW-DF2": 1.49, "r²SCAN+rVV10 with spin–orbit coupling": 1.46, "G₀W₀ from r²SCAN, on HSE06's structure": 2.18}, "valence_band_from_the_vacuum_eV": {"HSE06": -5.72, "screened hybrid": -5.99, "r²SCAN+rVV10": -5.58, "rev-vdW-DF2": -5.53, "r²SCAN+rVV10 with spin–orbit coupling": -5.48}, "static_screening_length_in_r²SCAN+rVV10_Å": 49.5, "carriers_trapped_by_the_perfect_sheet": {"about": "In the same cells and methods, the sheet with no defect was searched for a pair of holes or of electrons that traps itself, from joined atoms and broken bonds, and in HSE06 for a single carrier, from a few distortions. A positive depth means that they are lower trapped than in the band, and a negative one that the state is metastable. No barrier to trapping was calculated, and none of this was checked against a measurement.", "states": [{"carriers": "an electron", "structure_in_HSE06": "No bond is made or broken. The largest moment is 0.53 μB, on Mo.", "transition": "(0/-1)", "below_the_conduction_band_eV": {"HSE06": -0.29, "screened hybrid": -0.07}}]}, "formation_energy_eV_per_formula_unit": {"HSE06": -2.31, "r²SCAN+rVV10": -2.05, "rev-vdW-DF2": -1.85}}, "formation_energy_when_neutral_eV": {"from hcp Co and solid Se (P3_121)": {"HSE06": 3.18, "r²SCAN+rVV10": 3.9, "rev-vdW-DF2": 3.82}, "on the two limits": "They are lower bounds, since a guest's own compounds with the host's elements may form first, which can raise them by several eV.", "Mo-rich, with Co from hcp Co": {"HSE06": 2.03, "r²SCAN+rVV10": 2.88, "rev-vdW-DF2": 2.9}, "Se-rich, with Co from hcp Co": {"HSE06": 3.18, "r²SCAN+rVV10": 3.9, "rev-vdW-DF2": 3.82}}, "charge_with_the_Fermi_level_at_mid_gap": {"HSE06": "0", "screened hybrid": "0", "r²SCAN+rVV10": "0", "rev-vdW-DF2": "0"}, "charges_stable_within_the_gap": {"HSE06": [1, 0, -1], "screened hybrid": [1, 0, -1]}, "charge_transition_levels": [{"transition": "(+1/0)", "from_the_vacuum_eV": {"HSE06": -5.18, "screened hybrid": -5.18, "r²SCAN+rVV10": -5.27, "rev-vdW-DF2": -5.53, "r²SCAN+rVV10 with spin–orbit coupling": -5.26}, "above_the_valence_band_eV": {"HSE06": 0.54, "screened hybrid": 0.81, "r²SCAN+rVV10": 0.31, "rev-vdW-DF2": 0.0, "r²SCAN+rVV10 with spin–orbit coupling": 0.22}, "below_the_conduction_band_eV": {"HSE06": 1.44, "screened hybrid": 1.63, "r²SCAN+rVV10": 1.26, "rev-vdW-DF2": 1.49, "r²SCAN+rVV10 with spin–orbit coupling": 1.24}}, {"transition": "(0/-1)", "from_the_vacuum_eV": {"HSE06": -4.07, "screened hybrid": -4.07, "r²SCAN+rVV10": -4.15, "rev-vdW-DF2": -4.17, "r²SCAN+rVV10 with spin–orbit coupling": -4.14}, "above_the_valence_band_eV": {"HSE06": 1.65, "screened hybrid": 1.91, "r²SCAN+rVV10": 1.43, "rev-vdW-DF2": 1.36, "r²SCAN+rVV10 with spin–orbit coupling": 1.34}, "below_the_conduction_band_eV": {"HSE06": 0.32, "screened hybrid": 0.52, "r²SCAN+rVV10": 0.14, "rev-vdW-DF2": 0.13, "r²SCAN+rVV10 with spin–orbit coupling": 0.12}}], "agreement_of_the_methods": "HSE06, r²SCAN+rVV10 and rev-vdW-DF2 agree on the sign of the formation energy from the elements, and span 0.72 eV, or 18% of the largest. HSE06, screened hybrid, r²SCAN+rVV10 and rev-vdW-DF2 agree on its charge at mid-gap. From the vacuum, the 4 functionals' (+1/0) levels span 0.35 eV, or 18% of HSE06's gap. From the vacuum, the 4 functionals' (0/-1) levels span 0.10 eV, or 5% of HSE06's gap.", "states": [{"charge": 1, "method": "HSE06", "net_spin_μB": 2, "structure": "One Co lies 0.21 Å outwards and 0.09 Å sideways from a site of Se, with 3 Mo at 2.63 (×2) and 2.70 Å.", "largest_moments_μB": ["Co 2.10"], "Bader_charges_e": ["Co +0.28"], "one_electron_levels_in_the_gap_eV": {"HSE06": ["1.28 (×2): up, empty, 64% on Mo, 26% on Se, 11% on Co", "1.35 (×2): down, empty, 60% on Mo, 24% on Se, 17% on Co"], "r²SCAN+rVV10 with spin–orbit coupling": ["0.75: empty", "0.80 (×2): empty", "0.83: empty", "1.23: empty", "1.31: empty"]}, "charge_correction_eV": 0.76, "nearest_atoms": ["Co 0.00 0.00 1.79", "Mo -1.66 0.96 -0.11", "Mo 1.52 0.97 -0.13", "Mo -0.08 -1.80 -0.13", "Se 1.51 -2.70 1.59", "Se 3.10 0.04 1.59", "Se -1.66 2.81 1.60", "Se -3.27 0.04 1.60", "Se -1.68 -2.72 1.58", "Se 1.52 2.82 1.59", "Se -0.08 0.05 -1.81"], "next_states_found": [{"higher_by_eV": {"HSE06": 0.72}, "net_spin_μB": 4, "structure": "One Co lies 0.09 Å outwards and 0.50 Å sideways from a site of Se, with 3 Mo at 2.56 (×2) and 2.87 Å and 2 Se at 2.76 Å."}]}, {"charge": 0, "method": "HSE06", "net_spin_μB": 1, "structure": "One Co lies 0.10 Å outwards from a site of Se, with 3 Mo at 2.55 and 2.63 (×2) Å.", "largest_moments_μB": ["Co 2.14", "Mo -0.47", "Mo -0.47", "Mo -0.24", "Mo 0.08"], "Bader_charges_e": ["Co +0.28"], "one_electron_levels_in_the_gap_eV": {"HSE06": ["1.66 (×2): up, empty, 64% on Mo, 26% on Se, 10% on Co", "0.09: down, filled, 64% on Mo, 25% on Se, 10% on Co", "1.83: down, empty, 55% on Mo, 28% on Co, 17% on Se"], "r²SCAN+rVV10 with spin–orbit coupling": ["0.01: filled", "0.24: filled", "1.10: empty", "1.13: empty", "1.25: empty"]}, "nearest_atoms": ["Co 0.00 0.00 1.68", "Mo 0.00 -1.82 -0.11", "Mo -1.65 0.96 -0.13", "Mo 1.65 0.96 -0.14", "Se -1.61 -2.73 1.60", "Se 1.61 -2.73 1.59", "Se 1.61 2.80 1.59", "Se -1.61 2.80 1.59", "Se 3.22 0.03 1.59", "Se -3.22 0.03 1.59", "Se 0.00 0.04 -1.77"], "next_states_found": [{"higher_by_eV": {"HSE06": 0.06}, "net_spin_μB": 3, "structure": "One Co lies 0.15 Å outwards and 0.18 Å sideways from a site of Se, with 3 Mo at 2.61 (×2) and 2.69 Å."}]}, {"charge": -1, "method": "HSE06", "net_spin_μB": 2, "structure": "One Co lies 0.08 Å sideways from a site of Se, with 3 Mo at 2.54, 2.60 and 2.63 Å.", "largest_moments_μB": ["Co 2.18", "Mo -0.53", "Mo 0.26", "Mo 0.09", "Mo -0.09"], "Bader_charges_e": ["Co +0.25"], "one_electron_levels_in_the_gap_eV": {"HSE06": ["0.97: up, filled, 64% on Mo, 25% on Se, 11% on Co", "1.88: up, empty, 68% on Mo, 24% on Se, 9% on Co", "0.12: down, filled, 69% on Mo, 23% on Se, 8% on Co", "0.50: down, filled, 58% on Mo, 25% on Se, 18% on Co"], "r²SCAN+rVV10 with spin–orbit coupling": ["0.29: filled", "0.61: filled", "0.92: filled", "1.35: empty"]}, "charge_correction_eV": 0.69, "nearest_atoms": ["Co 0.00 0.00 1.62", "Mo 1.65 0.83 -0.12", "Mo 0.00 -1.97 -0.12", "Mo -1.71 0.87 -0.14", "Se 1.57 2.68 1.58", "Se -1.64 2.69 1.59", "Se -1.63 -2.84 1.58", "Se 3.21 -0.10 1.61", "Se 1.60 -2.85 1.60", "Se -3.25 -0.08 1.60", "Se -0.03 -0.07 -1.74"], "next_states_found": [{"higher_by_eV": {"HSE06": 0.03}, "net_spin_μB": 4, "structure": "One Co lies on a site of Se, with 3 Mo at 2.58 Å."}]}], "run_times": ["r²SCAN+rVV10 single point in our DFT code (48 atoms): 16 s on 4 vCPUs (AMD EPYC).", "r²SCAN+rVV10 rough relaxations of the search, up to eight in turn, in our DFT code, 18 runs (48 atoms): 151 to 3,528 s each on 4 vCPUs (AMD EPYC, Intel Xeon).", "relaxations with a learned potential, and not DFT (48 atoms): 9 s on one shared H100.", "relaxations with the learned potential PET-MAD, and not DFT (48 atoms): 67 s on 16 vCPUs (Intel Xeon).", "r²SCAN+rVV10 single point in our DFT code, 6 runs (108 atoms): 47 to 523 s each on 16 vCPUs (AMD EPYC, Intel Xeon).", "r²SCAN+rVV10 relaxation in our DFT code, 12 runs (108 atoms): 261 to 2,118 s each on 16 vCPUs (AMD EPYC, AMD EPYC 9755, Intel Xeon).", "HSE06 single point in our DFT code (108 atoms): 18 s on one H200.", "HSE06 relaxation in our DFT code, 6 runs (108 atoms): 861 to 5,198 s each on 16 vCPUs (AMD EPYC, AMD EPYC 9755, Intel Xeon, Intel Xeon Platinum 8488C).", "HSE06 relaxation in our DFT code, 8 runs (108 atoms): 40 to 65 s each on one H100.", "HSE06 search for a lower electronic state in our DFT code, 4 runs (108 atoms): 71 to 251 s each on one H100.", "r²SCAN+rVV10 search for a lower electronic state in our DFT code, 4 runs (108 atoms): 877 to 2,257 s each on 16 vCPUs (Intel Xeon).", "screened hybrid single point in our DFT code (108 atoms): 43 s on one H200.", "screened hybrid single point with a search for a lower electronic state in our DFT code, 4 runs (108 atoms): 178 to 305 s each on one H100.", "rev-vdW-DF2 single point in our DFT code (108 atoms): 30 s on 16 vCPUs (AMD EPYC).", "rev-vdW-DF2 relaxation with a search for a lower electronic state in our DFT code, 4 runs (108 atoms): 364 to 862 s each on 16 vCPUs (AMD EPYC, Intel Xeon).", "r²SCAN+rVV10 spin–orbit single point in our DFT code (108 atoms): 20 s on one H200.", "r²SCAN+rVV10 spin–orbit single point with a search for a lower electronic state in our DFT code, 4 runs (108 atoms): 74 to 158 s each on one H100."]}